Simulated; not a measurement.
{"series": "Guests in place of Mo at 1.2 and 4.6 Å in hexagonal MoSi₂(10-11)", "what_changes": "the guest", "about": "These values are gathered from the members' own records, and the series may have further members that aren't given here. A pair of members is compared in the methods that have both. The methods disagree on it if two put it in opposite orders, each by more than any stated margin, and it's otherwise too close to tell if one is within that margin. Signs are counted likewise. A percentage is null where the mean size is within the margin. Agreement between methods doesn't show that they're right.", "quantities": [{"quantity": "the formation energy at the inner site, in eV", "methods_and_checks": ["Plane-wave PAW DFT in VASP 6.6.1, with its usual datasets at 450 eV. rev-vdW-DF2 made the structures, from the proposals of the learned potential PET-MAD. RPBE, BEEF-vdW and r²SCAN+rVV10 are single points on those, with all lengths scaled to each one's own lattice. The face is an ideal one, in a small cell with no other defect, and energies are electronic unless they say otherwise. The outer site is that element's outermost, and the inner one the deepest that was calculated on the same sublattice, each with its depth under the face's outermost atoms. B, C, N, O, P, S, the halogens, Ga, As, In and Sb are counted from their hydrides less H2, H from H2, Mn from its free atom, and the rest from their solids. Our check against measurements, mostly quoted ones, had only lone atoms in pure metals, with no halogen and only two on a lattice site. It added the interstitials' zero-point energies. For the deepest H's energy against the enthalpy of solution in the bulk, in 14 cases (H), rev-vdW-DF2 was off by a mean 0.11 eV (24% of their mean size), and by 21% in the changes between them, which met our mark. The first figure is 42% in RPBE, 52% in BEEF-vdW and 23% in r²SCAN+rVV10. For the face's state against the deepest, beside the enthalpy of segregation, in 15 cases (C, S, Si and H), rev-vdW-DF2 was off by a mean 0.29 eV (23% of their mean size), and by 56% in the changes between them, which missed our mark. The first figure is 25% in RPBE, 25% in BEEF-vdW and 30% in r²SCAN+rVV10. Those on a lattice site were off by 0.70 eV (50%) and 0.75 eV (79%), against measurements that we had marked beforehand as weak."], "members": [{"member": "H", "note": "At 1.2 Å the guest lies 2.2 Å off the site, at the side of the vacancy, whose own cost these energies include. At 4.6 Å the guest lies 1.4 Å off the site, at the side of the vacancy, whose own cost these energies include. The state at 1.2 Å isn't the lowest that was found. A structure with the guest over 2.4 Å from the site lies 0.39 eV lower, in rev-vdW-DF2 on the structures' mesh, and such structures weren't sought for themselves. The state at 1.7 Å isn't the lowest that was found. A structure with the guest over 2.4 Å from the site lies 0.27 eV lower, in rev-vdW-DF2 on the structures' mesh, and such structures weren't sought for themselves.", "rev-vdW-DF2": 3.44, "RPBE": 3.54, "BEEF-vdW": 3.78, "r²SCAN+rVV10": 3.72}, {"member": "B", "note": "At 1.2 Å the guest lies 2.3 Å off the site, beside or over the vacancy, rather than in it. At 4.6 Å the guest lies 1.3 Å off the site, beside or over the vacancy, rather than in it. The state at 1.2 Å has one of the film's atoms 1.3 Å off its site, so its energy includes that rearrangement. The state at 1.2 Å isn't the lowest that was found. A structure with the guest over 2.4 Å from the site lies 0.23 eV lower, in rev-vdW-DF2 on the structures' mesh, and such structures weren't sought for themselves. The state at 2.4 Å isn't the lowest that was found. A structure with the guest over 2.4 Å from the site lies 0.89 eV lower, in rev-vdW-DF2 on the structures' mesh, and such structures weren't sought for themselves. The state at 4.6 Å isn't the lowest that was found. A structure with the guest over 2.4 Å from the site lies 0.80 eV lower, in rev-vdW-DF2 on the structures' mesh, and such structures weren't sought for themselves.", "rev-vdW-DF2": 3.48, "RPBE": 3.73, "BEEF-vdW": 3.85, "r²SCAN+rVV10": 3.94}, {"member": "N", "note": "At 1.2 Å the guest lies 2.3 Å off the site, beside or over the vacancy, rather than in it. At 4.6 Å the guest lies 1.3 Å off the site, beside or over the vacancy, rather than in it. The state at 1.7 Å isn't the lowest that was found. A structure with one of the film's atoms moved by over 1.5 Å lies 0.06 eV lower, in rev-vdW-DF2 on the structures' mesh, and such structures weren't sought for themselves. The state at 2.4 Å isn't the lowest that was found. A structure with the guest over 2.4 Å from the site lies 0.64 eV lower, in rev-vdW-DF2 on the structures' mesh, and such structures weren't sought for themselves.", "rev-vdW-DF2": 4.25, "RPBE": 4.8, "BEEF-vdW": 4.68, "r²SCAN+rVV10": 4.71}, {"member": "O", "note": "At 1.2 Å the guest lies 2.0 Å off the site, beside or over the vacancy, rather than in it. At 4.6 Å the guest lies 1.3 Å off the site, beside or over the vacancy, rather than in it. The state at 1.7 Å isn't the lowest that was found. A structure with the guest over 2.4 Å from the site lies 0.47 eV lower, in rev-vdW-DF2 on the structures' mesh, and such structures weren't sought for themselves. The state at 2.4 Å isn't the lowest that was found. A structure with the guest over 2.4 Å from the site lies 1.09 eV lower, in rev-vdW-DF2 on the structures' mesh, and such structures weren't sought for themselves.", "rev-vdW-DF2": 3.02, "RPBE": 3.58, "BEEF-vdW": 3.45, "r²SCAN+rVV10": 3.35}, {"member": "F", "note": "At 1.2 Å the guest lies 2.1 Å off the site, beside or over the vacancy, rather than in it. At 4.6 Å the guest lies 1.1 Å off the site, beside or over the vacancy, rather than in it. The state at 1.2 Å isn't the lowest that was found. A structure with the guest over 2.4 Å from the site lies 0.68 eV lower, in rev-vdW-DF2 on the structures' mesh, and such structures weren't sought for themselves. The state at 2.4 Å isn't the lowest that was found. A structure with the guest over 2.4 Å from the site lies 1.74 eV lower, in rev-vdW-DF2 on the structures' mesh, and such structures weren't sought for themselves.", "rev-vdW-DF2": 3.54, "RPBE": 4.03, "BEEF-vdW": 3.94, "r²SCAN+rVV10": 3.83}, {"member": "Mg", "note": "At 1.2 Å the guest lies 1.1 Å off the site, beside or over the vacancy, rather than in it. The state at 2.4 Å isn't the lowest that was found. A structure with one of the film's atoms moved by over 1.5 Å lies 0.98 eV lower, in rev-vdW-DF2 on the structures' mesh, and such structures weren't sought for themselves.", "rev-vdW-DF2": 2.56, "RPBE": 2.65, "BEEF-vdW": 2.74, "r²SCAN+rVV10": 2.82}, {"member": "Al", "note": "At 1.2 Å the guest lies 1.0 Å off the site, beside or over the vacancy, rather than in it.", "rev-vdW-DF2": 2.88, "RPBE": 2.87, "BEEF-vdW": 2.95, "r²SCAN+rVV10": 3.1}, {"member": "Si", "note": "At 1.2 Å the guest lies 1.1 Å off the site, beside or over the vacancy, rather than in it.", "rev-vdW-DF2": 4.12, "RPBE": 4.11, "BEEF-vdW": 4.25, "r²SCAN+rVV10": 4.57}, {"member": "P", "note": "At 1.2 Å the guest lies 1.8 Å off the site, beside or over the vacancy, rather than in it. The state at 1.2 Å has one of the film's atoms 1.4 Å off its site, so its energy includes that rearrangement. The state at 1.7 Å isn't the lowest that was found. A structure with the guest over 2.4 Å from the site lies 0.31 eV lower, in rev-vdW-DF2 on the structures' mesh, and such structures weren't sought for themselves. The state at 2.4 Å isn't the lowest that was found. A structure with one of the film's atoms moved by over 1.5 Å lies 0.86 eV lower, in rev-vdW-DF2 on the structures' mesh, and such structures weren't sought for themselves.", "rev-vdW-DF2": 3.85, "RPBE": 4.35, "BEEF-vdW": 4.2, "r²SCAN+rVV10": 4.56}, {"member": "S", "note": "At 1.2 Å the guest lies 2.2 Å off the site, beside or over the vacancy, rather than in it. At 4.6 Å the guest lies 0.9 Å off the site, beside or over the vacancy, rather than in it. The state at 1.7 Å isn't the lowest that was found. A structure with the guest over 2.4 Å from the site lies 0.22 eV lower, in rev-vdW-DF2 on the structures' mesh, and such structures weren't sought for themselves. The state at 2.4 Å isn't the lowest that was found. A structure with one of the film's atoms moved by over 1.5 Å lies 2.76 eV lower, in rev-vdW-DF2 on the structures' mesh, and such structures weren't sought for themselves.", "rev-vdW-DF2": 3.7, "RPBE": 4.39, "BEEF-vdW": 4.22, "r²SCAN+rVV10": 4.35}, {"member": "Cl", "note": "At 1.2 Å the guest lies 2.4 Å off the site, beside or over the vacancy, rather than in it. At 4.6 Å the guest lies 1.1 Å off the site, beside or over the vacancy, rather than in it. The state at 1.2 Å isn't the lowest that was found. A structure with the guest over 2.4 Å from the site lies 0.38 eV lower, in rev-vdW-DF2 on the structures' mesh, and such structures weren't sought for themselves. The state at 1.7 Å has one of the film's atoms 1.3 Å off its site, so its energy includes that rearrangement. The state at 1.7 Å isn't the lowest that was found. A structure with one of the film's atoms moved by over 1.5 Å lies 0.61 eV lower, in rev-vdW-DF2 on the structures' mesh, and such structures weren't sought for themselves. The state at 2.4 Å isn't the lowest that was found. A structure with one of the film's atoms moved by over 1.5 Å lies 4.12 eV lower, in rev-vdW-DF2 on the structures' mesh, and such structures weren't sought for themselves. The state at 4.6 Å has one of the film's atoms 1.5 Å off its site, so its energy includes that rearrangement.", "rev-vdW-DF2": 5.22, "RPBE": 5.97, "BEEF-vdW": 5.86, "r²SCAN+rVV10": 5.78}, {"member": "Sc"}, {"member": "Ti"}, {"member": "Ni", "rev-vdW-DF2": 1.62, "RPBE": 1.58, "BEEF-vdW": 1.67, "r²SCAN+rVV10": 1.84}, {"member": "Cu", "rev-vdW-DF2": 2.73, "RPBE": 2.71, "BEEF-vdW": 2.84, "r²SCAN+rVV10": 2.99}, {"member": "Zn", "note": "At 1.2 Å the guest lies 1.3 Å off the site, beside or over the vacancy, rather than in it. The state at 2.4 Å isn't the lowest that was found. A structure with one of the film's atoms moved by over 1.5 Å lies 0.45 eV lower, in rev-vdW-DF2 on the structures' mesh, and such structures weren't sought for themselves.", "rev-vdW-DF2": 3.33, "RPBE": 3.33, "BEEF-vdW": 3.46, "r²SCAN+rVV10": 3.59}, {"member": "Ga", "note": "At 1.2 Å the guest lies 1.2 Å off the site, beside or over the vacancy, rather than in it. The state at 2.4 Å isn't the lowest that was found. A structure with one of the film's atoms moved by over 1.5 Å lies 0.85 eV lower, in rev-vdW-DF2 on the structures' mesh, and such structures weren't sought for themselves.", "rev-vdW-DF2": 2.35, "RPBE": 2.68, "BEEF-vdW": 2.63, "r²SCAN+rVV10": 2.63}, {"member": "Ge", "note": "At 1.2 Å the guest lies 1.3 Å off the site, beside or over the vacancy, rather than in it. The state at 2.4 Å isn't the lowest that was found. A structure with one of the film's atoms moved by over 1.5 Å lies 1.41 eV lower, in rev-vdW-DF2 on the structures' mesh, and such structures weren't sought for themselves.", "rev-vdW-DF2": 4.52, "RPBE": 4.56, "BEEF-vdW": 4.75, "r²SCAN+rVV10": 5.05}, {"member": "As", "note": "At 1.2 Å the guest lies 2.0 Å off the site, beside or over the vacancy, rather than in it. The state at 1.2 Å has one of the film's atoms 1.4 Å off its site, so its energy includes that rearrangement. The state at 1.2 Å isn't the lowest that was found. A structure with the guest over 2.4 Å from the site lies 0.06 eV lower, in rev-vdW-DF2 on the structures' mesh, and such structures weren't sought for themselves. The state at 1.7 Å isn't the lowest that was found. A structure with the guest over 2.4 Å from the site lies 0.37 eV lower, in rev-vdW-DF2 on the structures' mesh, and such structures weren't sought for themselves. The state at 2.4 Å isn't the lowest that was found. A structure with one of the film's atoms moved by over 1.5 Å lies 2.51 eV lower, in rev-vdW-DF2 on the structures' mesh, and such structures weren't sought for themselves.", "rev-vdW-DF2": 3.83, "RPBE": 4.36, "BEEF-vdW": 4.2, "r²SCAN+rVV10": 4.59}, {"member": "Br", "note": "At 1.2 Å the guest lies 2.3 Å off the site, beside or over the vacancy, rather than in it. At 4.6 Å the guest lies 1.0 Å off the site, beside or over the vacancy, rather than in it. The state at 1.2 Å isn't the lowest that was found. A structure with the guest over 2.4 Å from the site lies 0.26 eV lower, in rev-vdW-DF2 on the structures' mesh, and such structures weren't sought for themselves. The state at 1.7 Å has one of the film's atoms 1.5 Å off its site, so its energy includes that rearrangement. The state at 1.7 Å isn't the lowest that was found. A structure with one of the film's atoms moved by over 1.5 Å lies 0.46 eV lower, in rev-vdW-DF2 on the structures' mesh, and such structures weren't sought for themselves. The state at 4.6 Å has one of the film's atoms 1.4 Å off its site, so its energy includes that rearrangement.", "rev-vdW-DF2": 5.83, "RPBE": 6.59, "BEEF-vdW": 6.49, "r²SCAN+rVV10": 6.51}, {"member": "Zr", "rev-vdW-DF2": 0.1, "r²SCAN+rVV10": 0.3}, {"member": "Nb"}, {"member": "Ru", "rev-vdW-DF2": 0.2}, {"member": "Rh"}, {"member": "Pd", "rev-vdW-DF2": 1.34, "RPBE": 1.37, "BEEF-vdW": 1.52, "r²SCAN+rVV10": 1.54}, {"member": "Ag", "note": "At 1.2 Å the guest lies 1.3 Å off the site, beside or over the vacancy, rather than in it. The state at 2.4 Å isn't the lowest that was found. A structure with one of the film's atoms moved by over 1.5 Å lies 0.39 eV lower, in rev-vdW-DF2 on the structures' mesh, and such structures weren't sought for themselves.", "rev-vdW-DF2": 3.34, "RPBE": 3.45, "BEEF-vdW": 3.65, "r²SCAN+rVV10": 3.72}, {"member": "In", "note": "At 1.2 Å the guest lies 1.4 Å off the site, beside or over the vacancy, rather than in it. The state at 2.4 Å isn't the lowest that was found. A structure with one of the film's atoms moved by over 1.5 Å lies 2.07 eV lower, in rev-vdW-DF2 on the structures' mesh, and such structures weren't sought for themselves.", "rev-vdW-DF2": 2.46, "RPBE": 2.96, "BEEF-vdW": 2.82, "r²SCAN+rVV10": 2.79}, {"member": "Sn", "note": "At 1.2 Å the guest lies 1.4 Å off the site, beside or over the vacancy, rather than in it. The state at 2.4 Å isn't the lowest that was found. A structure with one of the film's atoms moved by over 1.5 Å lies 2.70 eV lower, in rev-vdW-DF2 on the structures' mesh, and such structures weren't sought for themselves.", "rev-vdW-DF2": 5.13, "RPBE": 5.25, "BEEF-vdW": 5.4, "r²SCAN+rVV10": 5.6}, {"member": "Sb", "note": "At 1.2 Å the guest lies 2.0 Å off the site, beside or over the vacancy, rather than in it. The state at 1.2 Å isn't the lowest that was found. A structure with the guest over 2.4 Å from the site lies 0.14 eV lower, in rev-vdW-DF2 on the structures' mesh, and such structures weren't sought for themselves.", "rev-vdW-DF2": 4.26, "RPBE": 4.79, "BEEF-vdW": 4.63, "r²SCAN+rVV10": 4.97}, {"member": "I", "note": "The state at 4.6 Å isn't the lowest that was found. A structure with one of the film's atoms moved by over 1.5 Å lies 0.56 eV lower, in rev-vdW-DF2 on the structures' mesh, and such structures weren't sought for themselves.", "rev-vdW-DF2": 7.06, "RPBE": 7.84, "BEEF-vdW": 7.69, "r²SCAN+rVV10": 8.03}, {"member": "Hf"}, {"member": "Ta", "rev-vdW-DF2": 0.07, "r²SCAN+rVV10": 0.09}, {"member": "W", "RPBE": 0.5, "BEEF-vdW": 0.5}, {"member": "Ir", "r²SCAN+rVV10": 0.6}, {"member": "Pt", "rev-vdW-DF2": 1.21, "RPBE": 1.21, "BEEF-vdW": 1.35, "r²SCAN+rVV10": 1.33}]}, {"quantity": "the energy at the outer site over that at the inner, in eV", "methods_and_checks": ["Plane-wave PAW DFT in VASP 6.6.1, with its usual datasets at 450 eV. rev-vdW-DF2 made the structures, from the proposals of the learned potential PET-MAD. RPBE, BEEF-vdW and r²SCAN+rVV10 are single points on those, with all lengths scaled to each one's own lattice. The face is an ideal one, in a small cell with no other defect, and energies are electronic unless they say otherwise. The outer site is that element's outermost, and the inner one the deepest that was calculated on the same sublattice, each with its depth under the face's outermost atoms. B, C, N, O, P, S, the halogens, Ga, As, In and Sb are counted from their hydrides less H2, H from H2, Mn from its free atom, and the rest from their solids. Our check against measurements, mostly quoted ones, had only lone atoms in pure metals, with no halogen and only two on a lattice site. It added the interstitials' zero-point energies. For the deepest H's energy against the enthalpy of solution in the bulk, in 14 cases (H), rev-vdW-DF2 was off by a mean 0.11 eV (24% of their mean size), and by 21% in the changes between them, which met our mark. The first figure is 42% in RPBE, 52% in BEEF-vdW and 23% in r²SCAN+rVV10. For the face's state against the deepest, beside the enthalpy of segregation, in 15 cases (C, S, Si and H), rev-vdW-DF2 was off by a mean 0.29 eV (23% of their mean size), and by 56% in the changes between them, which missed our mark. The first figure is 25% in RPBE, 25% in BEEF-vdW and 30% in r²SCAN+rVV10. Those on a lattice site were off by 0.70 eV (50%) and 0.75 eV (79%), against measurements that we had marked beforehand as weak."], "members": [{"member": "H", "note": "At 1.2 Å the guest lies 2.2 Å off the site, at the side of the vacancy, whose own cost these energies include. At 4.6 Å the guest lies 1.4 Å off the site, at the side of the vacancy, whose own cost these energies include. The state at 1.2 Å isn't the lowest that was found. A structure with the guest over 2.4 Å from the site lies 0.39 eV lower, in rev-vdW-DF2 on the structures' mesh, and such structures weren't sought for themselves. The state at 1.7 Å isn't the lowest that was found. A structure with the guest over 2.4 Å from the site lies 0.27 eV lower, in rev-vdW-DF2 on the structures' mesh, and such structures weren't sought for themselves.", "rev-vdW-DF2": -1.17, "RPBE": -1.23, "BEEF-vdW": -1.4, "r²SCAN+rVV10": -1.34}, {"member": "B", "note": "At 1.2 Å the guest lies 2.3 Å off the site, beside or over the vacancy, rather than in it. At 4.6 Å the guest lies 1.3 Å off the site, beside or over the vacancy, rather than in it. The state at 1.2 Å has one of the film's atoms 1.3 Å off its site, so its energy includes that rearrangement. The state at 1.2 Å isn't the lowest that was found. A structure with the guest over 2.4 Å from the site lies 0.23 eV lower, in rev-vdW-DF2 on the structures' mesh, and such structures weren't sought for themselves. The state at 2.4 Å isn't the lowest that was found. A structure with the guest over 2.4 Å from the site lies 0.89 eV lower, in rev-vdW-DF2 on the structures' mesh, and such structures weren't sought for themselves. The state at 4.6 Å isn't the lowest that was found. A structure with the guest over 2.4 Å from the site lies 0.80 eV lower, in rev-vdW-DF2 on the structures' mesh, and such structures weren't sought for themselves.", "rev-vdW-DF2": -1.75, "RPBE": -1.72, "BEEF-vdW": -1.81, "r²SCAN+rVV10": -2.03}, {"member": "N", "note": "At 1.2 Å the guest lies 2.3 Å off the site, beside or over the vacancy, rather than in it. At 4.6 Å the guest lies 1.3 Å off the site, beside or over the vacancy, rather than in it. The state at 1.7 Å isn't the lowest that was found. A structure with one of the film's atoms moved by over 1.5 Å lies 0.06 eV lower, in rev-vdW-DF2 on the structures' mesh, and such structures weren't sought for themselves. The state at 2.4 Å isn't the lowest that was found. A structure with the guest over 2.4 Å from the site lies 0.64 eV lower, in rev-vdW-DF2 on the structures' mesh, and such structures weren't sought for themselves.", "rev-vdW-DF2": -2.6, "RPBE": -2.7, "BEEF-vdW": -2.81, "r²SCAN+rVV10": -2.89}, {"member": "O", "note": "At 1.2 Å the guest lies 2.0 Å off the site, beside or over the vacancy, rather than in it. At 4.6 Å the guest lies 1.3 Å off the site, beside or over the vacancy, rather than in it. The state at 1.7 Å isn't the lowest that was found. A structure with the guest over 2.4 Å from the site lies 0.47 eV lower, in rev-vdW-DF2 on the structures' mesh, and such structures weren't sought for themselves. The state at 2.4 Å isn't the lowest that was found. A structure with the guest over 2.4 Å from the site lies 1.09 eV lower, in rev-vdW-DF2 on the structures' mesh, and such structures weren't sought for themselves.", "rev-vdW-DF2": -2.17, "RPBE": -2.4, "BEEF-vdW": -2.48, "r²SCAN+rVV10": -2.45}, {"member": "F", "note": "At 1.2 Å the guest lies 2.1 Å off the site, beside or over the vacancy, rather than in it. At 4.6 Å the guest lies 1.1 Å off the site, beside or over the vacancy, rather than in it. The state at 1.2 Å isn't the lowest that was found. A structure with the guest over 2.4 Å from the site lies 0.68 eV lower, in rev-vdW-DF2 on the structures' mesh, and such structures weren't sought for themselves. The state at 2.4 Å isn't the lowest that was found. A structure with the guest over 2.4 Å from the site lies 1.74 eV lower, in rev-vdW-DF2 on the structures' mesh, and such structures weren't sought for themselves.", "rev-vdW-DF2": -2.08, "RPBE": -2.25, "BEEF-vdW": -2.33, "r²SCAN+rVV10": -2.22}, {"member": "Mg", "note": "At 1.2 Å the guest lies 1.1 Å off the site, beside or over the vacancy, rather than in it. The state at 2.4 Å isn't the lowest that was found. A structure with one of the film's atoms moved by over 1.5 Å lies 0.98 eV lower, in rev-vdW-DF2 on the structures' mesh, and such structures weren't sought for themselves.", "rev-vdW-DF2": -1.43, "RPBE": -1.34, "BEEF-vdW": -1.4, "r²SCAN+rVV10": -1.45}, {"member": "Al", "note": "At 1.2 Å the guest lies 1.0 Å off the site, beside or over the vacancy, rather than in it.", "rev-vdW-DF2": -1.43, "RPBE": -1.29, "BEEF-vdW": -1.32, "r²SCAN+rVV10": -1.37}, {"member": "Si", "note": "At 1.2 Å the guest lies 1.1 Å off the site, beside or over the vacancy, rather than in it.", "rev-vdW-DF2": -1.89, "RPBE": -1.81, "BEEF-vdW": -1.88, "r²SCAN+rVV10": -2.07}, {"member": "P", "note": "At 1.2 Å the guest lies 1.8 Å off the site, beside or over the vacancy, rather than in it. The state at 1.2 Å has one of the film's atoms 1.4 Å off its site, so its energy includes that rearrangement. The state at 1.7 Å isn't the lowest that was found. A structure with the guest over 2.4 Å from the site lies 0.31 eV lower, in rev-vdW-DF2 on the structures' mesh, and such structures weren't sought for themselves. The state at 2.4 Å isn't the lowest that was found. A structure with one of the film's atoms moved by over 1.5 Å lies 0.86 eV lower, in rev-vdW-DF2 on the structures' mesh, and such structures weren't sought for themselves.", "rev-vdW-DF2": -2.6, "RPBE": -2.62, "BEEF-vdW": -2.65, "r²SCAN+rVV10": -2.96}, {"member": "S", "note": "At 1.2 Å the guest lies 2.2 Å off the site, beside or over the vacancy, rather than in it. At 4.6 Å the guest lies 0.9 Å off the site, beside or over the vacancy, rather than in it. The state at 1.7 Å isn't the lowest that was found. A structure with the guest over 2.4 Å from the site lies 0.22 eV lower, in rev-vdW-DF2 on the structures' mesh, and such structures weren't sought for themselves. The state at 2.4 Å isn't the lowest that was found. A structure with one of the film's atoms moved by over 1.5 Å lies 2.76 eV lower, in rev-vdW-DF2 on the structures' mesh, and such structures weren't sought for themselves.", "rev-vdW-DF2": -3.0, "RPBE": -3.26, "BEEF-vdW": -3.36, "r²SCAN+rVV10": -3.52}, {"member": "Cl", "note": "At 1.2 Å the guest lies 2.4 Å off the site, beside or over the vacancy, rather than in it. At 4.6 Å the guest lies 1.1 Å off the site, beside or over the vacancy, rather than in it. The state at 1.2 Å isn't the lowest that was found. A structure with the guest over 2.4 Å from the site lies 0.38 eV lower, in rev-vdW-DF2 on the structures' mesh, and such structures weren't sought for themselves. The state at 1.7 Å has one of the film's atoms 1.3 Å off its site, so its energy includes that rearrangement. The state at 1.7 Å isn't the lowest that was found. A structure with one of the film's atoms moved by over 1.5 Å lies 0.61 eV lower, in rev-vdW-DF2 on the structures' mesh, and such structures weren't sought for themselves. The state at 2.4 Å isn't the lowest that was found. A structure with one of the film's atoms moved by over 1.5 Å lies 4.12 eV lower, in rev-vdW-DF2 on the structures' mesh, and such structures weren't sought for themselves. The state at 4.6 Å has one of the film's atoms 1.5 Å off its site, so its energy includes that rearrangement.", "rev-vdW-DF2": -3.86, "RPBE": -4.21, "BEEF-vdW": -4.32, "r²SCAN+rVV10": -4.24}, {"member": "Sc", "rev-vdW-DF2": -0.8, "RPBE": -0.87, "BEEF-vdW": -0.85, "r²SCAN+rVV10": -1.0}, {"member": "Ti", "rev-vdW-DF2": 0.09, "RPBE": 0.08, "BEEF-vdW": 0.09, "r²SCAN+rVV10": 0.07}, {"member": "Ni", "rev-vdW-DF2": -0.77, "RPBE": -0.73, "BEEF-vdW": -0.8, "r²SCAN+rVV10": -0.89}, {"member": "Cu", "rev-vdW-DF2": -0.81, "RPBE": -0.77, "BEEF-vdW": -0.86, "r²SCAN+rVV10": -0.88}, {"member": "Zn", "note": "At 1.2 Å the guest lies 1.3 Å off the site, beside or over the vacancy, rather than in it. The state at 2.4 Å isn't the lowest that was found. A structure with one of the film's atoms moved by over 1.5 Å lies 0.45 eV lower, in rev-vdW-DF2 on the structures' mesh, and such structures weren't sought for themselves.", "rev-vdW-DF2": -1.74, "RPBE": -1.69, "BEEF-vdW": -1.78, "r²SCAN+rVV10": -1.72}, {"member": "Ga", "note": "At 1.2 Å the guest lies 1.2 Å off the site, beside or over the vacancy, rather than in it. The state at 2.4 Å isn't the lowest that was found. A structure with one of the film's atoms moved by over 1.5 Å lies 0.85 eV lower, in rev-vdW-DF2 on the structures' mesh, and such structures weren't sought for themselves.", "rev-vdW-DF2": -2.33, "RPBE": -2.26, "BEEF-vdW": -2.36, "r²SCAN+rVV10": -2.39}, {"member": "Ge", "note": "At 1.2 Å the guest lies 1.3 Å off the site, beside or over the vacancy, rather than in it. The state at 2.4 Å isn't the lowest that was found. A structure with one of the film's atoms moved by over 1.5 Å lies 1.41 eV lower, in rev-vdW-DF2 on the structures' mesh, and such structures weren't sought for themselves.", "rev-vdW-DF2": -2.48, "RPBE": -2.42, "BEEF-vdW": -2.55, "r²SCAN+rVV10": -2.64}, {"member": "As", "note": "At 1.2 Å the guest lies 2.0 Å off the site, beside or over the vacancy, rather than in it. The state at 1.2 Å has one of the film's atoms 1.4 Å off its site, so its energy includes that rearrangement. The state at 1.2 Å isn't the lowest that was found. A structure with the guest over 2.4 Å from the site lies 0.06 eV lower, in rev-vdW-DF2 on the structures' mesh, and such structures weren't sought for themselves. The state at 1.7 Å isn't the lowest that was found. A structure with the guest over 2.4 Å from the site lies 0.37 eV lower, in rev-vdW-DF2 on the structures' mesh, and such structures weren't sought for themselves. The state at 2.4 Å isn't the lowest that was found. A structure with one of the film's atoms moved by over 1.5 Å lies 2.51 eV lower, in rev-vdW-DF2 on the structures' mesh, and such structures weren't sought for themselves.", "rev-vdW-DF2": -3.1, "RPBE": -3.14, "BEEF-vdW": -3.19, "r²SCAN+rVV10": -3.51}, {"member": "Br", "note": "At 1.2 Å the guest lies 2.3 Å off the site, beside or over the vacancy, rather than in it. At 4.6 Å the guest lies 1.0 Å off the site, beside or over the vacancy, rather than in it. The state at 1.2 Å isn't the lowest that was found. A structure with the guest over 2.4 Å from the site lies 0.26 eV lower, in rev-vdW-DF2 on the structures' mesh, and such structures weren't sought for themselves. The state at 1.7 Å has one of the film's atoms 1.5 Å off its site, so its energy includes that rearrangement. The state at 1.7 Å isn't the lowest that was found. A structure with one of the film's atoms moved by over 1.5 Å lies 0.46 eV lower, in rev-vdW-DF2 on the structures' mesh, and such structures weren't sought for themselves. The state at 4.6 Å has one of the film's atoms 1.4 Å off its site, so its energy includes that rearrangement.", "rev-vdW-DF2": -4.7, "RPBE": -4.95, "BEEF-vdW": -5.1, "r²SCAN+rVV10": -5.14}, {"member": "Zr", "rev-vdW-DF2": -0.59, "r²SCAN+rVV10": -0.77}, {"member": "Nb", "rev-vdW-DF2": 0.05, "RPBE": 0.04, "BEEF-vdW": 0.04, "r²SCAN+rVV10": 0.01}, {"member": "Ru", "rev-vdW-DF2": -0.53, "RPBE": -0.51, "BEEF-vdW": -0.54, "r²SCAN+rVV10": -0.56}, {"member": "Rh", "rev-vdW-DF2": -0.72, "RPBE": -0.7, "BEEF-vdW": -0.74, "r²SCAN+rVV10": -0.76}, {"member": "Pd", "rev-vdW-DF2": -0.89, "RPBE": -0.87, "BEEF-vdW": -0.94, "r²SCAN+rVV10": -0.93}, {"member": "Ag", "note": "At 1.2 Å the guest lies 1.3 Å off the site, beside or over the vacancy, rather than in it. The state at 2.4 Å isn't the lowest that was found. A structure with one of the film's atoms moved by over 1.5 Å lies 0.39 eV lower, in rev-vdW-DF2 on the structures' mesh, and such structures weren't sought for themselves.", "rev-vdW-DF2": -1.5, "RPBE": -1.6, "BEEF-vdW": -1.66, "r²SCAN+rVV10": -1.53}, {"member": "In", "note": "At 1.2 Å the guest lies 1.4 Å off the site, beside or over the vacancy, rather than in it. The state at 2.4 Å isn't the lowest that was found. A structure with one of the film's atoms moved by over 1.5 Å lies 2.07 eV lower, in rev-vdW-DF2 on the structures' mesh, and such structures weren't sought for themselves.", "rev-vdW-DF2": -3.19, "RPBE": -3.17, "BEEF-vdW": -3.28, "r²SCAN+rVV10": -3.3}, {"member": "Sn", "note": "At 1.2 Å the guest lies 1.4 Å off the site, beside or over the vacancy, rather than in it. The state at 2.4 Å isn't the lowest that was found. A structure with one of the film's atoms moved by over 1.5 Å lies 2.70 eV lower, in rev-vdW-DF2 on the structures' mesh, and such structures weren't sought for themselves.", "rev-vdW-DF2": -3.54, "RPBE": -3.47, "BEEF-vdW": -3.6, "r²SCAN+rVV10": -3.71}, {"member": "Sb", "note": "At 1.2 Å the guest lies 2.0 Å off the site, beside or over the vacancy, rather than in it. The state at 1.2 Å isn't the lowest that was found. A structure with the guest over 2.4 Å from the site lies 0.14 eV lower, in rev-vdW-DF2 on the structures' mesh, and such structures weren't sought for themselves.", "rev-vdW-DF2": -4.21, "RPBE": -4.17, "BEEF-vdW": -4.3, "r²SCAN+rVV10": -4.65}, {"member": "Hf", "RPBE": -0.42, "BEEF-vdW": -0.41, "r²SCAN+rVV10": -0.47}, {"member": "Ta", "rev-vdW-DF2": 0.08, "RPBE": 0.07, "BEEF-vdW": 0.08, "r²SCAN+rVV10": 0.07}, {"member": "W", "rev-vdW-DF2": -0.02, "RPBE": -0.02, "BEEF-vdW": -0.02, "r²SCAN+rVV10": -0.02}, {"member": "Ir", "rev-vdW-DF2": -0.91, "RPBE": -0.9, "BEEF-vdW": -0.93, "r²SCAN+rVV10": -0.98}, {"member": "Pt", "rev-vdW-DF2": -1.13, "RPBE": -1.14, "BEEF-vdW": -1.2, "r²SCAN+rVV10": -1.28}]}]}